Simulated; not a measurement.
{"formula": "Cs3RbAu2As2", "space_group": "Pm", "property": "spin–orbit splittings at the band edges", "method": {"name": "r²SCAN with spin–orbit coupling", "program": "dft", "known_error": "In our tests on 11 semiconductors with no atom heavier than tellurium, r²SCAN's split-off energies were typically 5% under the measured ones (in Carrier and Wei, arXiv:cond-mat/0403409), while its gaps are usually too narrow, and its spin splittings have had only one test against measurement (Sakano et al., arXiv:1205.3005)."}, "notes": ["The bands, and so the gap, were made self-consistent with spin–orbit coupling, with no atom moved.", "Coordinates of k are in the reciprocal axes of the conventional cell."], "caution": "The crystal's structure or ground state is in some doubt; see the notes after the results.", "structure": {"cell": {"a": 6.515, "b": 6.558, "c": 6.852, "beta": 108.87}, "sites": [["Cs", "1a", 0, 0, 0], ["Cs", "1a", 0.3526, 0, 0.666], ["Cs", "1b", 0.0662, 0.5, 0.3381], ["Rb", "1b", 0.7184, 0.5, 0.6663], ["Au", "2c", 0.5326, 0.2492, 0.1737], ["As", "1a", 0.7684, 0, 0.4221], ["As", "1b", 0.3105, 0.5, 0.9175]], "relaxed_in": "r²SCAN+rVV10", "starting_structure": "a calculated one from the Open Quantum Materials Database"}, "values": {"r²SCAN_gap_without_the_coupling_eV": 1.01, "r²SCAN_gap_with_the_coupling_eV": 0.94, "valence_top_at": "Γ", "conduction_bottom_at": "zone-boundary point k = (0, 0, 0.5)", "valence_spin_splitting_meV": 0, "valence_spin_splitting_coefficient_α_eV_Å": 0.08, "conduction_spin_splitting_meV": 0, "conduction_spin_splitting_coefficient_α_eV_Å": 0.13}, "ground_state": {"method": "r²SCAN+rVV10", "program": "dft", "energy_above_hull_meV_per_atom": 3, "magnetic_order": "none"}, "notes_on_the_results": {"notes": ["Without the coupling, neither edge is a threefold level that lies clear of the other bands, so no split-off energy is given.", "Spins at the valence edge: the band's two branches lie within 1 meV of each other. Near Γ they part by 2αk, with a linear coefficient α of 0.08 eV Å roughly along [2 0 3], under 0.05 along [0 1 0], and next to nothing at right angles to both. The spins mix Rashba's pattern with Dresselhaus's. Their component along any one axis makes up at most 84% of their squared length, with each direction of k weighted by its splitting squared. Rashba's pattern makes up 34% of the spins' squared length, with the same weights.", "Spins at the conduction edge: the band's two branches lie within 1 meV of each other. Near the zone-boundary point k = (0, 0, 0.5) they part by 2αk, with a linear coefficient α of 0.13 eV Å roughly along [0 0 1] and next to nothing across it. The spins keep mostly to one axis, along [0 1 0]. Their component along it makes up 96% of their squared length, with each direction of k weighted by its splitting squared. Rashba's pattern makes up 70% of the spins' squared length, with the same weights.", "The remaining notes are on the crystal's structure and ground state.", "At its size, the gap in r²SCAN+rVV10 is typically 20 to 40% too narrow, by our tests, and can be under half the real one."]}, "run_times": {"this_property": ["r²SCAN single point, 2 runs (8 atoms): 14 s (36 k-points) and 35 s (150 k-points) on 4 vCPUs (Intel Xeon).", "r²SCAN single point with band energies, 2 runs (8 atoms, 36 k-points): 22 s (bands at 20 k-points) and 41 s (bands at 86 k-points) on 4 vCPUs (Intel Xeon).", "r²SCAN+SOC single point with band energies (8 atoms, 36 k-points, with a search for the band edges over many further k-points): 71 s on 16 vCPUs (Intel Xeon).", "Together these used 26 vCPU-minutes."]}}